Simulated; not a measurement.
{"formula": "Na3Tl3SnI8", "space_group": "R-3m", "property": "Bader charges", "method": {"name": "r²SCAN+rVV10, with Bader's analysis of the density", "program": "our DFT code", "known_error": "In our tests on over 100 crystals, our DFT code's and VASP's mean charges of an element differed by 0.01 e in the median, and by about 0.3 e at most, in perchlorates, where our DFT code's match a calculation with all the electrons."}, "notes": ["Sites are numbered by element in the order of the structure's list, and are given only where an element's atoms differ by 0.05 e or more.", "A Bader charge is not an oxidation state: in a salt it's usually smaller, and in an alloy it also counts how the atoms share the space.", "Our own script averages the atoms' charges, and gives any maximum of the density on a bond between two like atoms of a non-metal or metalloid to those atoms.", "The values leave out spin–orbit coupling.", "The remaining notes are on the crystal's structure and ground state.", "Without spin–orbit coupling, the gap in r²SCAN+rVV10 of a halide of Tl or Pb is typically about 10% too narrow.", "With spin–orbit coupling a gap in r²SCAN+rVV10 is usually too narrow, so it needn't be nearer the real one than the gap without."], "values": {"mean_charges_e": {"Na": 0.87, "Tl": 0.6, "Sn": 0.98, "I": -0.67}, "charges_of_unlike_sites_e": {"I1": -0.73, "I2": -0.65}, "mean_basin_volumes_Å3": {"Na": 10.2, "Tl": 33.5, "Sn": 25.7, "I": 52.5}}, "structure": {"cell": {"a": 9.217, "c": 23.994}, "sites": [["Na", "9d", 0.5, 0, 0.5], ["Tl", "9e", 0.5, 0, 0], ["Sn", "3b", 0, 0, 0.5], ["I", "6c", 0, 0, 0.2407], ["I", "18h", 0.1673, 0.8327, 0.5742]], "relaxed_in": "r²SCAN+rVV10", "starting_structure": "a calculated one from the Alexandria database"}, "ground_state": {"method": "r²SCAN+rVV10", "program": "our DFT code", "energy_above_hull_meV_per_atom": 26, "magnetic_order": "none"}, "notes_on_the_results": {"notes": ["The basins leave out 2% of the cell, where the density is under 0.001 electrons per bohr³."]}, "run_times": {"this_property": ["Our DFT code, r²SCAN+rVV10 single point with Bader charges (15 atoms, 4×4×4 k-mesh): 49 s on 4 vCPUs (Intel Xeon)."]}}